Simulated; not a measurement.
{"formula": "Sr2NiAuN", "space_group": "P4/mmm", "property": "relaxed structure and formation energy", "method": {"name": "r²SCAN", "program": "dft", "known_error": "On compounds other than oxides and halides in our tests, it missed measured formation enthalpies by 0.06 eV per atom and volumes by 1.6% on average. Its competing phases and elements may have used any of our builds. Put on one zero, their energies agreed within 0.13 meV per atom in nine of ten, but about one magnetic run in fifty ended in another state."}, "notes": ["A learned potential took the relaxation's first steps, and DFT finished it. No distortion of lower symmetry was looked for, except any that an order of spins or orbitals brings, so the crystal may be unstable against one.", "The values with spin–orbit coupling rest on a further run, with no atom moved. All the others leave it out.", "The hull is built from a list of measured and predicted phases of these elements, in the same method. Most of those were relaxed by a learned potential and then loosely by DFT, which in a few left the potential's cell as it was.", "In our tests the cohesive energies of 22 transition metals missed by 0.4 eV per atom on average, and a compound carries its elements' errors in proportion.", "The states at the Fermi level are averaged over about 0.1 eV.", "Our list of phases has no other structure of this formula, so none was compared."], "caution": "Some of these results are doubtful; see the notes after them.", "values": {"formation_energy_eV_per_atom": -0.68, "energy_above_hull_meV_per_atom": 35, "cohesive_energy_eV_per_atom": 3.97, "band_gap_eV": 0.0, "states_at_fermi_level_per_eV_per_atom": 0.46, "unenhanced_sommerfeld_coefficient_mJ_per_K2_per_mol_of_atoms": 1.08, "density_g_per_cm3": 7.12, "volume_Å3_per_atom": 20.75, "magnetic_order": "none", "kind_of_order_is_decided_in_this_method": false, "list_of_orders": [{"order": "spins opposed in all of the Ni–Ni pairs at 5.38 Å (0.3 μB on Ni)", "energy_meV_per_magnetic_atom": -0.4}, {"order": "parallel spins (0.4 μB on Ni)", "energy_meV_per_magnetic_atom": 0}, {"order": "no moments", "energy_meV_per_magnetic_atom": 0.9}, {"order": "spins opposed in half of the Ni–Ni pairs at 5.38 Å (0.4 μB on Ni)", "energy_meV_per_magnetic_atom": 2.9}], "formation_energy_with_spin_orbit_eV_per_atom": -0.675, "band_gap_with_spin_orbit_eV": 0.0, "states_at_fermi_level_with_spin_orbit_per_eV_per_atom": 0.46, "dimensions_of_bonding": 3, "is_polar": false, "nearest_neighbours_Å": {"Ni–N": 1.79, "Sr–N": 2.69, "Sr–Au": 3.23}, "neighbours": {"Sr": "2 N at 2.69 Å (180° apart), 4 Ni at 3.23 Å and 4 Au at 3.23 Å", "Ni": "2 N at 1.79 Å (180° apart) and 8 Sr at 3.23 Å", "Au": "8 Sr at 3.23 Å and 2 Au at 3.58 Å", "N": "2 Ni at 1.79 Å (180° apart) and 4 Sr at 2.69 Å [NNi₂Sr₄ octahedron]"}, "shortest_distances_of_other_pairs_Å": {"Sr–Sr": 3.58, "Ni–Ni": 3.58, "Ni–Au": 3.81}, "lowest_mixture_of_other_formulas": [{"formula": "SrNiN", "space_group": "Pnma", "share_of_atoms": 0.6, "formation_energy_eV_per_atom": -0.643, "structure_is_from": "the Materials Project"}, {"formula": "SrAu", "space_group": "P2_1/m", "share_of_atoms": 0.4, "formation_energy_eV_per_atom": -0.822, "structure_is_from": "the Materials Project"}], "energy_above_that_mixture_meV_per_atom": 35}, "structure": {"cell": {"a": 5.386, "c": 3.577}, "sites": [["Sr", "2e", 0, 0.5, 0.5], ["Ni", "1a", 0, 0, 0], ["Au", "1c", 0.5, 0.5, 0], ["N", "1b", 0, 0, 0.5]], "relaxed_in": "r²SCAN", "before_relaxation": {"source": "a calculated one from the Alexandria database", "space_group": "P4/mmm", "cell": {"a": 5.432, "c": 3.606}, "sites": [["Sr", "2e", 0, 0.5, 0.5], ["Ni", "1a", 0, 0, 0], ["Au", "1c", 0.5, 0.5, 0], ["N", "1b", 0, 0, 0.5]]}}, "notes_on_the_results": {"notes": ["The formation energy is relative to fcc Sr (ferromagnetic in r²SCAN, unlike the real metal; the moments lower that metal by about 8 meV per Sr atom), ferromagnetic fcc Ni, fcc Au and N₂ molecules.", "The magnetic order is undecided, since the lowest states are too close to rank with confidence. One of them has a net moment of 0.4 μB per formula unit, and the values are for another.", "This is the lowest state found from seven collinear starts. The list's distances and energies, per Ni, are from rougher runs with fewer k-points, on the structure relaxed from parallel spins. With the two compared states relaxed and with the full k-points, this state lies 0.6 meV per Ni below parallel spins."]}, "run_times": {"relaxation_and_ground_state": ["The learned potential PET-OMat, first guess at the structure, which DFT may not use (5 atoms): 12 s on 4 vCPUs (Intel Xeon).", "r²SCAN single point, 17 runs: from 6 s (5 atoms, 300 k-points, light settings) to 36 s (5 atoms, 882 k-points, spin-polarised) on 4 vCPUs (AMD EPYC), summing to 4.6 min.", "r²SCAN single point (10 atoms, 448 k-points, spin-polarised): 12 s on 16 vCPUs (AMD EPYC).", "r²SCAN relaxation, 2 runs (5 atoms): 18 s (896 k-points, 5 steps) and 19 s (350 k-points, spin-polarised, 4 steps) on 4 vCPUs (AMD EPYC).", "r²SCAN relaxation (5 atoms, 882 k-points, spin-polarised, 4 steps): 11 s on 16 vCPUs (AMD EPYC).", "r²SCAN single point with band energies (5 atoms, 400 k-points, bands at 213 k-points): 11 s on 4 vCPUs (AMD EPYC).", "r²SCAN single point with density of states (5 atoms, 250 k-points, 2,000-point k-mesh for the density of states): 15 s on 4 vCPUs (AMD EPYC).", "r²SCAN+SOC single point with density of states (5 atoms, 250 k-points, 2,000-point k-mesh for the density of states): 16 s on 16 vCPUs (AMD EPYC).", "Together these used 34 vCPU-minutes."]}}